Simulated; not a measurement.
{"film": "amorphous In–Sn oxide (In:Sn = 9:1)", "defect": "a proton", "series": "Protons in whole cells of amorphous oxides, from film to film", "method": "Plane-wave PAW DFT in our DFT code, at the one k-point (¼, ¼, ¼) and at the film's own fixed lattice. r²SCAN found the structures, with the middle of a smooth cutoff at 330 eV in the searches and then at 540 eV. HSE06, DD-PBE0 and HISS are single points at those structures, at 510 eV. DD-PBE0 has 1/ε∞ = 0.242 of exact exchange, by the film's calculated ε∞, and HISS is a double range-separated hybrid. An even number of electrons was relaxed without spin, and then tested for a lower magnetic state in r²SCAN, but not in the hybrids. \"HSE06, relaxed\" has each structure converged again in HSE06. The search alone was at the k-point (½, ½, ½). A site is named by the metals about its O in the perfect film. The proton was relaxed from three starts on every O, and from more on the lower ones, with no anneal of the film. The hydride was relaxed in holes throughout the cell, and again about the lowest. A minimum or a hop wasn't kept if its atoms that move over 0.5 Å are 20 or more, and form a chain across the cell, and so join their own images. A glass can relax for good when it's disturbed. So at low or limiting minima the defect was undone and the film relaxed, and any gain of over 0.05 eV was added back there, and at each minimum that is nearer to that film than to the first. That test can miss a gain, so a low site may still owe some of its depth to one. It can also find a gain that a form hadn't taken, which puts that form too high. H⁻ was also searched at a few single sites of the same cell, at (¼, ¼, ¼) and with its hops. The lowest of those forms count too where, after tests for a chain and for a gain, they lie clearly under the others in r²SCAN or in a hybrid's single point. At −1, H was also searched throughout the cell as a hydroxyl beside two electrons that metals trap, mostly by drawing two metals together as the O between them made way, or by making room for a lone pair on any Sn, Sb or Ge. That search was at (¼, ¼, ¼), and passed over any form whose undoing left the glass itself lower. Each such form has its own correction for images. It had no hops, so how fast it arises is unknown. The table's energies are r²SCAN single points at 540 eV on the search's structures. An O's lowest minimum may also be one that the search for hops came upon, and the low sites were searched hardest. The cell's lowest were relaxed again at 540 eV. A formation energy has the Fermi level at the same method's conduction edge, with the atoms at rest, counts O from ½O₂ and H from ½H₂, and has Kumagai and Oba's correction for a charge's images, as the mean over the cell's converged structures at that charge. The level is the Fermi level at which the lowest forms that were found at the two charges tie, wherever they lie in the cell. It's counted from that edge, so one in the gap is negative. Lengths, charges and harmonic wavenumbers are r²SCAN's. A metal counts as bonded to O and to H within 2.65 and 2.45 Å for In and 2.6 and 2.35 Å for Sn. A bond to O is broken or made if it passes that by 0.15 Å on both sides.", "film's_making": "The film is modelled by 6 cubic and periodic cells of 153 atoms, with no surface and no hydrogen of their own. They're fully oxidised (In at +3, Sn at +4), so no cation dopes them, and they have no carriers. A learned potential cooled each from a melt, at 30 K/ps from 1,900 to 700 K, at no pressure. Its cations began mixed at random, and cells so small can't show whether they would separate. 6 more of this film's cells were dropped for beginning to crystallise. r²SCAN relaxed the cells to zero pressure, though a cube keeps a shear stress, mostly of 1 to 2 GPa, and aged them: it put a vacancy (neutral, and +2) or a proton at each O, or a hydride beside each metal atom, relaxed, undid that and relaxed again, and kept forms that were over 0.04 eV lower with no O–O or metal–metal bond. A wider search can still find lower ones. A sputtered or ALD film isn't made so, and its structure may differ.", "known_errors": "The following tests are of the same methods in amorphous In–Ga–Zn oxides, and not in this film. In six cells of different compositions, r²SCAN's search for the proton went on with more starts at every O and about 70% more hops, which lowered the lowest site in one, by 0.06 eV. An anneal by a learned potential, of 32 ps at up to 900 K, then led to a deeper site in two, by 0.12 and 0.18 eV (9 and 15% of the long-range barrier), or in all six, by up to 0.5, if changes that span the cell count. None of those cells was of lowered density. Some of a site's depth in a hybrid may be a gain of the film's that r²SCAN lacks. The remaining tests were of defects at single sites in such films. Forms in five compositions were relaxed again in cells eight times as large, in r²SCAN at the lower cutoff and with no new search. Some bare vacancies then gave their electrons to the band, and fell by 0.4 to 1.5 eV (30% of r²SCAN's gap or more), so the small cell can hold forms that a film wouldn't. They were all three neutral ones whose filled level lay within 0.3 eV of the conduction edge, three of 13 from there to 0.7, and seven of nine at +1 within 0.6, but none of 13 deeper forms. With electrons kept at the defect, 39 levels moved by 0.05 eV (root mean square; 4% of that gap), and 81 formation energies by 0.06, but 20 others, in which more than five atoms move over 0.5 Å, by 0.18 (15%). At the same structures, 16 r²SCAN levels differed in VASP by 0.04 eV, and 40 formation energies by 0.07 (root mean squares; 3 and 5% of the gap). From each method's conduction edge, 29 levels lay on average 0.57 eV higher in r²SCAN than in the RPA with G₀W₀'s edge, and 0.40 higher in HSE06 (19 and 14% of G₀W₀'s gap). DD-PBE0's and HISS's differed from the RPA's by 2 and 5% of it (root mean squares), though their gaps are 17% wider. Those tests were made before the hydroxyl was searched at −1. With about twice the starts its energy stayed within 0.05 eV at 17 of 24 sites, fell at six, by up to 0.3 eV (about 25% of r²SCAN's gap), and rose at one, by 0.4. A site then also starts from the whole cell's other minima, which lowered about one in eight, by a median of 0.3 eV and up to 1.2. Others may be missed by as much. In cells eight times as large, 20 forms with two electrons trapped beside one H were relaxed again too. Five of the nine whose filled level lay over r²SCAN's conduction edge or within 0.3 eV of it gave them to the band, but none of 11 deeper ones. With their electrons kept, their levels moved by 0.05 eV (root mean square; 3% of r²SCAN's gap). With the hydroxyl, 13 r²SCAN levels differed in VASP by 0.02 eV (2% of the gap), and 11 lay on average 0.57 eV over the RPA's, HSE06's 0.36 over, DD-PBE0's 0.04 under and HISS's 0.06 over (19, 12, 1 and 2% of G₀W₀'s gap). The correction for images puts its whole charge at the H, which by a model of two point charges lowers its level by about 0.02 eV.", "lab_check": "Nothing that this method gives for defects in this film has been checked against measurements. Against six measured amorphous oxides with Sn or Mg, HSE06's gaps were on average 31% too narrow, and HISS's and DD-PBE0's 12 and 15% off (root mean squares). What follows is of the same method in oxides of In, Ga and Zn alone. We found no measured thermodynamic level or formation energy of this defect in an amorphous film, so those and their trends with composition are unchecked. r²SCAN and HSE06 make H a shallow donor in crystalline ZnO, In₂O₃ and β-Ga₂O₃, as H or muonium is observed to be, while DD-PBE0 and HISS put its (+1/−1) level 0.3 eV under β-Ga₂O₃'s conduction edge. In dense amorphous InGaZnO₄ each method makes the lowest H⁺ stabler than the lowest H⁻ up to the conduction edge, in all eight cells, and in HSE06 no neutral atom was stable at any of 58 sites, as measured carriers and muons imply. A hydroxyl beside two trapped electrons, which was searched after that check, is stabler than the cell's lowest H⁺ at the edge in one of them in DD-PBE0 and HISS, and in none in r²SCAN or HSE06. With no bar set, H⁻'s filled level there (at the 50 or so sites where it stood out from the valence band) was on average 27% shallower in HSE06 than a measured state that grows with H but may be OH's, and 3 to 6% deeper in HISS and DD-PBE0. Five of hydrogen's harmonic wavenumbers in crystalline ZnO and In₂O₃ were 5.3% from measured ones in r²SCAN (root mean square, with the stretches' anharmonicity taken out), which just misses our bar of 5%. HSE06's gap of amorphous InGaZnO₄ is 21% under measured ones, and DD-PBE0's and HISS's are 8 to 9% over.", "cell": {"name": "cell 2", "atoms": "In54 Sn6 O93", "side_Å": 12.59, "film's_density_g/cm³": 6.94, "defects_per_cm³": "5e+20"}, "table_in_r²SCAN": {"columns": "the O and its metals; and at its lowest minimum, H's distances to that O and to the next in Å, the furthest move of an atom of the film in Å, and the energy. Energies are in eV, over the table's lowest.", "rows": ["60 InSn2 0.973 2.36 0.2 1.03", "61 In3Sn 0.969 1.98 0.4 1.37", "62 In3Sn 1.006 1.61 0.6 1.08", "63 In4 0.994 1.92 0.7 1.37", "64 In3Sn 1.014 1.55 0.4 0.99", "65 In3 1.005 1.59 0.6 0.41", "66 In2Sn 1.023 1.54 0.4 1.20", "67 In2Sn 1.032 1.49 0.3 0.32", "68 In3Sn 0.991 1.84 0.6 2.03", "69 In4 1.023 1.55 0.4 0.99", "70 In3Sn 0.982 1.94 0.2 1.03", "71 In4 0.976 2.15 1.0 0.41", "72 In4 0.982 1.77 1.8 0.50", "73 In3Sn 1.051 1.44 1.1 0.48", "74 In4 1.011 1.56 1.2 0.52", "75 In4 0.997 1.71 0.6 0.52", "76 In4 0.972 2.04 0.5 0.38", "77 In3 1.046 1.40 0.5 0.65", "78 In3 0.974 2.21 0.4 0.88", "79 In4 0.994 1.66 0.9 0.51", "80 In4 0.984 1.74 0.9 0.57", "81 In4 1.027 1.48 1.4 0.25", "82 In4 1.042 1.44 0.5 0.68", "83 In4 0.968 2.68 0.5 0.83", "84 In4 0.991 1.78 0.6 1.01", "85 In4 0.989 1.71 2.0 0.51", "86 In2Sn 1.027 1.55 0.5 0.64", "87 In2Sn 0.984 1.86 0.6 0.88", "88 In3 1.005 1.58 0.7 0.18", "89 In3 1.007 1.60 1.2 0.39", "90 In3Sn 1.024 1.66 0.5 1.29", "91 InSn2 0.976 2.16 0.2 0.88", "92 In4 0.986 1.76 1.9 0.48", "93 In3 0.988 1.75 1.0 0.00", "94 In3 0.987 1.66 1.8 0.38", "95 In4 0.986 1.77 0.5 0.78", "96 In4 0.979 1.94 1.8 0.51", "97 In4 0.974 1.85 1.7 0.47", "98 In2Sn 0.976 2.17 0.5 0.98", "99 In3Sn 0.975 1.98 0.7 1.31", "100 In3Sn 0.998 1.75 0.5 1.03", "101 In2Sn 0.974 2.14 0.3 0.79", "102 In4 0.976 1.94 0.8 0.56", "103 In4Sn 1.057 1.37 1.1 0.53", "104 In2Sn 0.987 2.00 0.4 0.56", "105 In4 1.018 1.54 1.2 1.11", "106 In4 0.981 1.85 0.9 0.36", "107 In4 0.999 1.73 0.6 0.93", "108 In3 0.997 1.82 1.0 0.61", "109 In3Sn 0.993 1.70 0.5 0.86", "110 In3Sn 1.015 1.60 0.4 1.66", "111 In4 1.003 1.70 1.2 1.11", "112 In4 1.015 1.56 0.7 1.27", "113 In4 1.063 1.38 0.6 0.37", "114 In4 0.969 2.49 0.6 0.61", "115 In4 1.011 1.52 1.4 0.31", "116 In4 0.993 1.65 0.4 0.70", "117 In4 1.026 1.53 0.5 1.17", "118 In3 1.048 1.48 0.3 0.18", "119 In4 0.998 1.74 0.6 1.10", "120 In3 1.032 1.52 0.3 0.11", "121 In3 0.971 2.27 0.6 0.75", "122 In3Sn 0.983 1.83 0.6 0.99", "123 In3Sn 0.998 1.75 0.7 0.62", "124 In4 0.989 1.80 0.8 1.05", "125 In4 0.975 1.92 0.6 1.40", "126 In4 0.996 1.64 0.3 0.38", "127 In3 0.975 2.19 0.2 0.93", "129 In3Sn 0.973 2.03 0.7 0.96", "130 In2Sn 0.977 1.92 0.3 0.49", "131 In4 1.051 1.40 1.4 0.25", "132 In3 1.041 1.48 1.4 0.52", "133 In4 0.982 1.84 1.4 0.44", "134 In3Sn 1.006 1.56 0.6 0.19", "135 In5 0.997 1.71 0.8 0.90", "136 In3Sn 0.978 2.02 0.9 1.10", "137 In4 1.062 1.40 0.9 0.49", "138 In4 0.987 1.82 0.3 0.73", "139 In4 0.977 1.84 0.3 0.49", "140 In4 0.981 1.73 0.9 0.30", "141 In3 1.046 1.42 0.9 0.34", "142 In2Sn 0.989 1.89 0.4 0.66", "143 In4 0.977 1.97 0.4 1.07", "144 In3 0.975 2.06 0.3 0.87", "145 In2Sn 0.996 1.62 0.3 0.36", "146 In4 0.989 1.74 0.3 1.41", "147 In2Sn 1.062 1.40 0.2 0.31", "148 In4 0.979 2.12 0.7 1.00", "149 In2Sn 1.011 1.61 0.4 0.95", "150 In4 0.967 2.48 1.1 0.79", "151 InSn2 0.980 2.11 0.2 1.22", "152 In4 0.977 1.99 0.6 0.63"], "mean_eV": 0.74, "standard_deviation_eV": 0.38, "mean_by_metals_eV": {"In3": "0.48 at 15 sites", "In2Sn": "0.68 at 12 sites", "In4": "0.71 at 44 sites", "InSn2": "1.04 at 3 sites", "In3Sn": "1.06 at 16 sites"}}, "O_on_which_no_minimum_was_kept": {"In4": 1}, "cell's_gap_eV": {"r²SCAN": 0.86, "HSE06": 1.76, "DD-PBE0": 2.37, "HISS": 2.68, "HSE06, relaxed": 1.83}, "lowest_at_charge_+1": [{"site": "O 93 (In3)", "its_metals_in_the_perfect_film_(and_how_many_O_each_has)": "In at 2.11 Å (6 O), In at 2.15 Å (7 O), In at 2.16 Å (5 O)", "hydrogen_is": "a hydroxyl", "hydrogen": [{"nearest_O_Å": 0.988, "next_O_Å": 1.75, "between_those_O_Å": 2.74, "nearest_O's_metals": "In at 2.21 Å (6 O), In at 2.32 Å (6 O), In at 2.35 Å (7 O)", "Bader_charge_e": 0.6}], "H's_wavenumbers_cm⁻¹": [3254, 1083, 984], "film's_change": {"furthest_move": "O by 1.04 Å", "move_over_0.5_Å": "3 O", "bonds_broken": "3 In–O", "bonds_made": "2 In–O"}, "atoms_within_3.5_Å_xyz": "H 0.00 0.00 0.00; O -0.78 -0.54 -0.29; O 1.38 0.95 0.50; O 0.26 1.43 -2.16; In -0.16 -2.64 0.09; O -0.72 0.41 2.53; In -1.80 0.87 -1.86; O 1.69 -1.95 -0.99; In -2.29 -0.56 1.47; O 0.98 -1.97 1.71; In 0.16 2.20 1.72; In 2.60 -0.89 0.77; O -1.81 2.31 -0.18; In 1.08 -0.71 -2.67; Sn 1.76 2.25 -1.00; O -3.31 0.19 -0.24; O -0.99 -0.85 -3.16; O 2.70 0.61 -2.14", "formation_energy_eV": {"r²SCAN": -1.72, "HSE06": -1.64, "DD-PBE0": -1.37, "HISS": -1.28, "HSE06, relaxed": -1.6}}, {"site": "O 93 (In3)", "its_metals_in_the_perfect_film_(and_how_many_O_each_has)": "In at 2.11 Å (6 O), In at 2.15 Å (7 O), In at 2.16 Å (5 O)", "hydrogen_is": "a hydroxyl", "hydrogen": [{"nearest_O_Å": 0.989, "next_O_Å": 1.75, "between_those_O_Å": 2.74, "nearest_O's_metals": "In at 2.21 Å (6 O), In at 2.31 Å (7 O), In at 2.39 Å (6 O)", "Bader_charge_e": 0.6}], "H's_wavenumbers_cm⁻¹": [3242, 1110, 973], "film's_change": {"furthest_move": "O by 0.97 Å", "move_over_0.5_Å": "1 O and 1 In", "bonds_broken": "1 In–O", "bonds_made": "2 In–O"}, "atoms_within_3.5_Å_xyz": "H 0.00 0.00 0.00; O -0.79 -0.53 -0.28; O 1.39 0.93 0.52; O 0.30 1.46 -2.12; In -0.19 -2.61 0.18; In -1.76 0.93 -1.77; O -0.69 0.38 2.61; O 1.69 -1.94 -0.93; In 0.23 2.16 1.81; O 1.02 -1.97 1.77; In -2.31 -0.50 1.56; O -1.80 2.24 -0.03; In 2.64 -0.88 0.83; In 1.20 -0.65 -2.63; Sn 1.79 2.26 -0.93; O -3.36 0.20 -0.14; O -0.86 -0.80 -3.23", "formation_energy_eV": {"r²SCAN": -1.69, "HSE06": -1.57, "DD-PBE0": -1.3, "HISS": -1.2, "HSE06, relaxed": -1.53}}], "lowest_H⁻_at_charge_−1,_from_156_starts": [{"hydrogen_is": "H on metal", "hydrogen": [{"nearest_O_Å": 2.764, "its_metals": "In at 1.91 Å (4 O), In at 2.13 Å (5 O)", "Bader_charge_e": -0.47}], "H's_wavenumbers_cm⁻¹": [1199, 723, 710], "film's_change": {"furthest_move": "O by 1.92 Å", "move_over_0.5_Å": "5 O and 3 In", "bonds_broken": "6 In–O", "bonds_made": "6 In–O"}, "atoms_within_3.5_Å_xyz": "H 0.00 0.00 0.00; In -1.70 -0.25 -0.85; In 1.67 1.24 0.47; O -0.86 1.26 -2.30; O 0.72 1.47 2.24; O -1.71 2.22 0.49; O 0.19 -1.48 -2.50; O 2.40 0.88 -1.40; O -0.73 -1.86 2.24; O -1.80 -2.37 -0.78; In 1.04 0.44 -3.04; In -0.48 -3.21 0.51; O 0.96 3.06 -0.76; O -3.24 -0.12 0.60; O 1.57 -2.94 0.14; Sn -1.07 2.99 -1.22; O 3.26 -0.12 1.06", "formation_energy_eV": {"r²SCAN": 1.3, "HSE06": 1.13, "DD-PBE0": 0.87, "HISS": 0.54, "HSE06, relaxed": 1.08}}, {"hydrogen_is": "H on metal", "hydrogen": [{"nearest_O_Å": 2.383, "its_metals": "Sn at 1.75 Å (5 O), In at 2.04 Å (6 O)", "Bader_charge_e": -0.43}], "H's_wavenumbers_cm⁻¹": [1872, 814, 718], "film's_change": {"furthest_move": "O by 0.23 Å"}, "atoms_within_3.5_Å_xyz": "H 0.00 0.00 0.00; Sn -0.59 -0.62 1.53; In 1.43 0.35 -1.41; O -0.16 -0.75 -2.26; O 1.37 2.00 -0.11; O -0.58 -2.48 0.43; O -1.58 2.04 -0.43; O -0.87 1.31 2.15; O 1.36 -0.64 2.27; O 2.43 -1.36 -0.35; O -2.55 -0.77 0.96; Sn -0.27 2.86 0.86; In -1.56 0.99 -2.44; In -2.52 -2.20 -0.70; In -3.26 1.07 0.31; In 1.36 -3.20 -0.18; O 0.42 1.89 -2.90", "formation_energy_eV": {"r²SCAN": 1.46, "HSE06": 1.34, "DD-PBE0": 1.07, "HISS": 0.89, "HSE06, relaxed": 1.28}}, {"hydrogen_is": "H on metal", "hydrogen": [{"nearest_O_Å": 2.297, "its_metals": "In at 1.74 Å (4 O), In at 1.89 Å (5 O)", "Bader_charge_e": -0.43}], "H's_wavenumbers_cm⁻¹": [1930, 882, 386], "film's_change": {"furthest_move": "O by 1.94 Å", "move_over_0.5_Å": "7 O and 5 In", "bonds_broken": "12 In–O", "bonds_made": "10 In–O"}, "atoms_within_3.5_Å_xyz": "H 0.00 0.00 0.00; In 1.64 0.56 0.15; In -1.59 0.63 -0.81; O -1.78 -1.44 -0.09; O 1.45 -0.74 2.01; O -0.99 2.58 0.12; O 2.28 -0.25 -1.75; O -1.14 0.12 -2.70; Sn -0.48 -2.98 -0.35; O 0.85 2.25 -1.93; O -2.87 0.93 0.72; O 1.92 2.53 0.58; In 0.69 -0.92 -3.08; O 1.75 -2.82 -0.05; In -1.64 2.13 2.09", "formation_energy_eV": {"r²SCAN": 1.52, "HSE06": 1.13, "DD-PBE0": 0.88, "HISS": 0.27, "HSE06, relaxed": 1.1}, "notes": ["It came from the search at a single site, whose runs are in that one's record.", "The film doesn't go back once this form is undone, but in r²SCAN stays 0.65 eV over where it began, which could hide a gain of its own."]}], "level_(+1/−1)_with_H⁻_alone_at_−1,_from_the_conduction_edge_eV": {"r²SCAN": 1.51, "HSE06": 1.38, "DD-PBE0": 1.12, "HISS": 0.77, "HSE06, relaxed": 1.34}, "methods_agree_on_its_sign": true, "lowest_hydroxyls_beside_two_trapped_electrons_at_charge_−1,_from_353_starts": [{"hydrogen_is": "a hydroxyl", "hydrogen": [{"nearest_O_Å": 1.001, "next_O_Å": 1.53, "between_those_O_Å": 2.48, "nearest_O's_metals": "In at 2.09 Å (5 O), In at 2.16 Å (6 O)", "Bader_charge_e": 0.61}], "trapped_electrons": {"of_the_highest_filled_level": "Sn with 4 O has 27% (and gains 0.88 e)"}, "H's_wavenumbers_cm⁻¹": [2955, 1217, 986], "film's_change": {"furthest_move": "O by 1.44 Å", "move_over_0.5_Å": "5 O", "bonds_broken": "7 In–O and 1 Sn–O", "bonds_made": "6 In–O"}, "atoms_within_3.5_Å_xyz": "H 0.00 0.00 0.00; O -0.50 0.06 0.87; O 0.34 -0.56 -1.38; In 0.64 -1.44 1.77; In -1.71 -1.03 -1.48; In 0.54 1.41 -2.15; In -0.55 2.12 1.54; O -0.20 2.67 -0.57; O 2.62 -0.94 0.81; O -2.83 0.79 -1.64; O 1.34 2.04 2.35; O -2.11 -2.70 0.01", "formation_energy_eV": {"r²SCAN": 0.84, "HSE06": 0.61, "DD-PBE0": 0.35, "HISS": 0.37, "HSE06, relaxed": 0.54}, "notes": ["Here, in r²SCAN and HSE06, the highest filled level lies over the conduction edge or within 0.3 eV of it, so in a larger cell the band may take its electrons."]}, {"hydrogen_is": "a hydroxyl", "hydrogen": [{"nearest_O_Å": 0.979, "next_O_Å": 1.72, "between_those_O_Å": 2.46, "nearest_O's_metals": "In at 2.17 Å (5 O), In at 2.18 Å (6 O), In at 2.23 Å (6 O)", "Bader_charge_e": 0.59}], "trapped_electrons": {"of_the_highest_filled_level": "In with 3 O has 30% (and gains 0.91 e)"}, "H's_wavenumbers_cm⁻¹": [3424, 977, 882], "film's_change": {"furthest_move": "O by 1.51 Å", "move_over_0.5_Å": "5 O", "bonds_broken": "4 In–O", "bonds_made": "2 In–O"}, "atoms_within_3.5_Å_xyz": "H 0.00 0.00 0.00; O -0.08 0.95 -0.21; O 0.07 -1.35 -1.06; In 0.22 0.41 -2.30; O 1.57 -0.13 1.79; In -1.73 -1.88 -0.16; In 1.16 1.90 1.31; O -2.56 0.02 -0.96; In -2.11 1.86 0.05; In 1.67 -2.09 1.16; In -1.29 -0.14 2.86; O -0.21 -3.10 0.82; O -0.71 3.09 1.12; O -2.55 -1.44 1.68; O 0.19 3.04 -1.71", "formation_energy_eV": {"r²SCAN": 1.0, "HSE06": 0.74, "DD-PBE0": 0.47, "HISS": 0.37, "HSE06, relaxed": 0.69}, "notes": ["Here, in r²SCAN and HSE06, the highest filled level lies over the conduction edge or within 0.3 eV of it, so in a larger cell the band may take its electrons.", "The film doesn't go back once this form is undone, but in r²SCAN stays 0.75 eV over where it began, which could hide a gain of its own."]}, {"hydrogen_is": "a hydroxyl", "hydrogen": [{"nearest_O_Å": 0.986, "next_O_Å": 1.72, "between_those_O_Å": 2.69, "nearest_O's_metals": "In at 2.22 Å (4 O), In at 2.27 Å (6 O), In at 2.31 Å (6 O)", "Bader_charge_e": 0.59}], "trapped_electrons": {"of_the_highest_filled_level": "In with 4 O has 21% (and gains 0.62 e), In with 5 O has 13% (and gains 0.43 e)", "closest_of_those_metals": "In–In at 2.90 Å, against 3.62 in the perfect film"}, "H's_wavenumbers_cm⁻¹": [3246, 1131, 988], "film's_change": {"furthest_move": "O by 2.91 Å", "move_over_0.5_Å": "7 O and 5 In", "bonds_broken": "9 In–O", "bonds_made": "6 In–O"}, "atoms_within_3.5_Å_xyz": "H 0.00 0.00 0.00; O 0.55 -0.29 0.76; O -1.13 0.22 -1.27; In -0.51 -1.84 -1.51; In -1.93 1.56 0.09; O 0.03 2.52 0.16; In 2.63 -0.04 0.02; O -1.45 -2.21 0.32; In 0.60 1.56 2.15; In -0.59 -1.72 2.11; O -1.48 1.05 2.12; O 1.56 -2.29 -1.28; In 1.84 2.41 -1.32; O 2.62 1.04 1.93", "formation_energy_eV": {"r²SCAN": 1.05, "HSE06": 0.85, "DD-PBE0": 0.58, "HISS": 0.5, "HSE06, relaxed": 0.79}, "notes": ["Here, in r²SCAN, the highest filled level lies over the conduction edge or within 0.3 eV of it, so in a larger cell the band may take its electrons.", "The film doesn't go back once this form is undone, but in r²SCAN stays 1.11 eV over where it began, which could hide a gain of its own."]}], "that_level_with_the_lower_of_H⁻_and_a_hydroxyl_beside_two_trapped_electrons_eV": {"r²SCAN": 1.28, "HSE06": 1.12, "DD-PBE0": 0.86, "HISS": 0.77, "HSE06, relaxed": 1.07}, "methods_agree_on_that_one's_sign": true, "note_on_it": "In r²SCAN and HSE06 it rests on a shallow trap, whose electrons the band may take in a larger cell.", "notes": ["The defect was undone at 60 minima of charge +1, and the film gained under 0.05 eV at each.", "The search for hydroxyls at −1 passed over 1 of its lowest traps."], "run_times": ["rough r²SCAN relaxations of a search, in our DFT code, 168 runs (153 to 154 atoms): 74 to 2,507 s each on 4 vCPUs (AMD EPYC, Intel Xeon).", "r²SCAN single points at the search's sites, with the search for lower states, in our DFT code, 4 runs (154 atoms): 81 to 100 s each on one H100.", "r²SCAN relaxation and single point, in our DFT code, 14 runs (153 to 154 atoms): 140 to 475 s each on 8 vCPUs (AMD EPYC, Intel Xeon).", "single points in HSE06, DD-PBE0, HISS, with the search for lower states, in our DFT code, 27 runs (153 to 154 atoms): 37 to 68 s each on one H100.", "HSE06 relaxation and single point, in our DFT code, 12 runs (153 to 154 atoms): 20 to 37 s each on one H100.", "single points in r²SCAN, HSE06, DD-PBE0, HISS, with the search for lower states, in our DFT code (153 atoms): 121 s on one H100.", "single points in HSE06, with the search for lower states, in our DFT code (153 atoms): 32 s on one H100.", "the whole cell's rough r²SCAN force constants, by finite differences, in our DFT code, 21 runs (154 atoms): 118 to 159 s each on one H100.", "r²SCAN saddle search and single point, in our DFT code, 15 runs (154 atoms): 185 to 688 s each on 8 vCPUs (AMD EPYC, Intel Xeon).", "HSE06 saddle search and single point, in our DFT code, 15 runs (154 atoms): 26 to 51 s each on one H100.", "the molecule H₂ in each method, in our DFT code (2 atoms): 97 s on 8 vCPUs (AMD EPYC).", "r²SCAN force constants by finite differences, in our DFT code, 11 runs (154 atoms): 142 to 1,115 s each on 8 vCPUs (AMD EPYC, Intel Xeon)."]}